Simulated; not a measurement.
{"formula": "PdSnSe3", "space_group": "C2/m", "property": "spin–orbit splittings at the band edges", "method": {"name": "r²SCAN with spin–orbit coupling", "program": "dft", "known_error": "In our tests on 11 semiconductors with no atom heavier than tellurium, r²SCAN's split-off energies were typically 5% under the measured ones (in Carrier and Wei, arXiv:cond-mat/0403409), while its gaps are usually too narrow, and its spin splittings have had only one test against measurement (Sakano et al., arXiv:1205.3005)."}, "notes": ["The bands, and so the gap, were made self-consistent with spin–orbit coupling, with no atom moved.", "The crystal has an inversion, which with time reversal keeps every level twofold, so no band's spins are split.", "Coordinates of k are in the reciprocal axes of the conventional cell."], "caution": "The crystal's structure or ground state is in some doubt; see the notes after the results.", "structure": {"cell": {"a": 15.346, "b": 3.754, "c": 9.606, "beta": 107.01}, "sites": [["Pd", "4i", 0.1212, 0, 0.4732], ["Sn", "4i", 0.4132, 0, 0.1876], ["Se", "4i", 0.1328, 0, 0.9952], ["Se", "4i", 0.3135, 0, 0.3605], ["Se", "4i", 0.4131, 0, 0.701]], "relaxed_in": "r²SCAN+rVV10", "starting_structure": "a calculated one from the Alexandria database"}, "values": {"r²SCAN_gap_without_the_coupling_eV": 0.84, "r²SCAN_gap_with_the_coupling_eV": 0.83, "valence_top_at": "zone-boundary point k = (0, 0, 0.5)", "conduction_bottom_at": "near k = (0.02, 0.23, −0.5)", "valence_spin_splitting_meV": 0, "valence_spin_splitting_coefficient_α_eV_Å": 0, "conduction_spin_splitting_meV": 0, "conduction_spin_splitting_coefficient_α_eV_Å": 0}, "ground_state": {"method": "r²SCAN+rVV10", "program": "dft", "energy_above_hull_meV_per_atom": 46, "magnetic_order": "none"}, "notes_on_the_results": {"notes": ["Without the coupling, neither edge is a threefold level that lies clear of the other bands, so no split-off energy is given.", "The remaining notes are on the crystal's structure and ground state.", "At its size, the gap in r²SCAN+rVV10 is typically 20 to 40% too narrow, by our tests, and can be under half the real one."]}, "run_times": {"this_property": ["r²SCAN single point, 2 runs (10 atoms): 13 s (36 k-points) and 19 s (144 k-points) on 4 vCPUs (AMD EPYC).", "r²SCAN single point with band energies (10 atoms, 96 k-points, bands at 140 k-points): 14 s on 16 vCPUs (AMD EPYC).", "r²SCAN single point with band energies (10 atoms, 96 k-points, bands at 15 k-points): 21 s on 4 vCPUs (AMD EPYC).", "r²SCAN+SOC single point with band energies (10 atoms, 60 k-points, with a search for the band edges over many further k-points): 22 s on 16 vCPUs (AMD EPYC).", "Together these used 13 vCPU-minutes."]}}